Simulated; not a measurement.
{"formula": "Ag4InF7", "space_group": "P-1", "property": "orbital make-up of the electronic states", "method": {"name": "r²SCAN, with Löwdin's projections of the states", "program": "our DFT code", "known_error": "In our tests on 61 crystals, our DFT code and VASP agreed within 0.05 eV on a centre and 1 point on a share nine times in ten, but another choice of orbitals often changes a share by 10 to 60% of itself, and typically moves a centre by 0.1 eV, or by 0.3 for an early metal's d and 0.7 for a metal's p."}, "notes": ["Our DFT code projects the states on free atoms' orbitals, made orthogonal by Löwdin's method, and our own script averages over energy, so counts and shares are approximate.", "A shell's centre is the mean energy of the middle 80% of its filled states, over all its element's atoms, and its marks are the means around their 10% and 90% points. Its count includes its share of the bonds, so a formally empty shell has one too.", "What a shell has below the lowest energy that is counted, as in the 2s bands of N, O and F, is left out, so its count can be short.", "Energies are from the valence-band top, and states are counted down to −12 eV, or −17 for In 5s. A shell may have gaps between its marks, so its centre is a mean and needn't be a level. Weight in a distant band can pull a mark far out, and the centre too.", "The shares of the highest filled and the lowest empty state are means over any states that are degenerate with them. Those within 0.3 eV can differ, since a flatter band nearby can outweigh that state.", "These states are calculated without spin–orbit coupling, which would split In 5p.", "The remaining notes are on the crystal's structure and ground state.", "r²SCAN puts Cu's and Ag's filled d levels too high, so such a compound's gap is typically 1 to 2 eV too narrow, and can close."], "caution": "Some of these results are doubtful; see the notes after them.", "structure": {"cell": {"a": 4.141, "b": 5.452, "c": 8.52, "alpha": 90.06, "beta": 97.98, "gamma": 114.43}, "sites": [["Ag", "2i", 0.3044, 0.6512, 0.7035], ["Ag", "2i", 0.52, 0.1956, 0.6236], ["In", "1a", 0, 0, 0], ["F", "1d", 0.5, 0, 0], ["F", "2i", -0.0067, 0.8282, 0.2185], ["F", "2i", 0.2355, 0.3676, 0.1292], ["F", "2i", -0.125, 0.702, 0.5402]], "relaxed_in": "r²SCAN", "starting_structure": "a calculated one from the Alexandria database"}, "values": {"filled_shells": {"Ag 4d": {"electrons_per_atom": 9.9, "centre_eV": -1.83, "lower_mark_eV": -3.8, "upper_mark_eV": -0.8}, "In 5s": {"electrons_per_atom": 0.4, "centre_eV": -6.83, "lower_mark_eV": -7.4, "upper_mark_eV": -4.4}, "In 5p": {"electrons_per_atom": 0.5, "centre_eV": -5.06, "lower_mark_eV": -6.4, "upper_mark_eV": -3.0}, "F 2p": {"electrons_per_atom": 5.6, "centre_eV": -3.97, "lower_mark_eV": -5.5, "upper_mark_eV": -1.8}}, "shares_within_0.3_eV_of_the_valence_band_top_percent": {"Ag 4d": 67, "F 2p": 28, "the rest": 4}, "shares_within_0.3_eV_of_the_conduction_band_bottom_percent": {"Ag 4d": 17, "F 2p": 8, "In 5s": 6, "the rest": 69}, "shares_of_the_highest_filled_state_percent": {"Ag 4d": 66, "F 2p": 31, "the rest": 3}, "shares_of_the_lowest_empty_state_percent": {"Ag 4d": 20, "In 5s": 6, "F 2p": 6, "the rest": 68}}, "ground_state": {"method": "r²SCAN", "program": "our DFT code", "energy_above_hull_meV_per_atom": 48, "magnetic_order": "none"}, "notes_on_the_results": {"notes": ["The rest of the states lies in shells that aren't named, such as most elements' outer s, or in no orbital, as between the atoms. At the conduction-band bottom it is so large that the named shells are a poor description. Most metals' empty p shells aren't projected on, so their neighbours' counts and shares take in part of that weight.", "The remaining notes are on the crystal's structure and ground state.", "The crystal's relaxation moved far from the starting structure."]}, "run_times": {"this_property": ["Our DFT code, r²SCAN single point with density of states (12 atoms, 192 k-points, 1,155-point k-mesh for the density of states): 40 s on 16 vCPUs (AMD EPYC)."]}}